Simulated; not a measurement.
{"material": "amorphous Zn₀.₇Ti₀.₃O₁.₁₁N₀.₁₂ on monolayer MoTe₂", "family": "amorphous insulators on monolayer channels", "design": {"channel": "MoTe2", "host": "Zn", "guest": "Ti", "share": 0.3, "nitrogen": 0.1}, "what": "one periodic stack of amorphous Zn₀.₇Ti₀.₃O₁.₁₁N₀.₁₂ and monolayer MoTe₂, with two interfaces", "formula": "Mo12Ti23Zn54H8N10O89Te24", "method": "A stack is periodic, with one perfect trigonal prismatic sheet of 12 formula units between the two faces of a film of the insulator. The film was melted and quenched alone by the learned potential PET-MAD, with every mass set to 25 u, and four hydrogens on each face, which extra anions balance (two H₂O in an oxide). Restraints kept it within 21 Å, the anions apart, and each hydrogen on an anion near its face. That potential, with D3's dispersion, laid the sheet on the film and set the stack's height. Then r²SCAN+rVV10 relaxed its atoms for up to about eight steps at Γ, and r²SCAN at one other k-point lined up the sheet and the film's middle by the potentials at their atoms. The insulator's edges are medians over 6 cells of the glass alone, which PET-MAD quenched and r²SCAN relaxed. They are from PBE0 with 1/ε∞ of exact exchange, in one snapshot of PET-MAD's zero-point and 300 K vibrations. The sheet is cut from the 2H crystal, as r²SCAN+rVV10 relaxes that. Its edges are the free sheet's in HSE06, each moved as spin–orbit coupling moves r²SCAN's. The code is our DFT code, but for the crystal, the spin–orbit shifts and the glass's ε∞, which are VASP's.", "check_against_measurements": {"summary": "This method failed its check, against 20 barriers for holes by photoemission on MoS₂ and WS₂ of one or more layers. A change of insulator was 1.31 eV off (root mean square), where 0.5 was allowed and predicting no change gives 1.28. The values were 1.0 eV off, and the worst, one each of TiO₂ and ZnO, 2.5 eV. Three changes of channel on silica were 0.95 eV off, against 0.57. Six conduction edges by internal photoemission were from 0.4 eV too low to 1.4 eV too high. These figures are from before hydrogen was tethered to the anions in the melt. The channel's gap, which the barrier for electrons subtracts, is unchecked, as are the density, the permittivity and the bonds.", "properties": {}}, "caveats": ["The barriers rest on the dipoles of the film's faces, which the potential and the assumed amount of hydrogen set, and the standard errors leave that out. The potential feels no long-range field, and nothing keeps a film unpolarised. So a stack's barriers are for the film's middle, between faces whose own can differ by 2 eV. An insulator that is grown on a sheet may meet it quite differently, and its screening of the sheet's gap isn't included.", "A stack has a gap if r²SCAN gives it over 0.3 eV at its one k-point. The others are averaged in, and the mean is unsound if they are the majority.", "By our own rule, a cell is partly crystallised if its cations' strongest Bragg peak is over half a perfect crystal's. Glassy ones have 0.15 to 0.4 of it, and some lie between.", "The hybrid's gaps of these glasses can miss those of real films by about 2 eV either way. Silica's is 9.9 eV against a measured 8.9 (Afanas'ev and Stesmans, 2000).", "The quick quench leaves defects in some films, such as molecules of water, or silicon with under four anions."], "this_stack": {"electron_barrier_ev": 1.211, "hole_barrier_ev": 1.365, "r2scan_gap_at_one_k_point_ev": 1.492}, "mean_of_all_stacks": {"electron_barrier_ev": 0.998, "hole_barrier_ev": 1.577, "percent_with_a_gap": 100.0}, "partly_crystallised": false, "strongest_bragg_peak_of_the_cations": 0.189, "closest_pair_across_without_hydrogen": {"atoms": "Te–Zn", "angstrom": 2.85}, "hydrogens_on_no_anion": 0, "oxygens_with_two_or_more_hydrogens": 0, "quench_ps": 16.2, "structure_from_learned_potential": {"lattice_angstrom": [[12.271, 0.0, 0.0], [-6.135, 10.627, 0.0], [0.0, 0.0, 26.202]], "sites_fractional": [["Mo", 0.1374, 0.6293, 0.068], ["Te", 0.8028, 0.2937, 0.0008], ["Te", 0.8029, 0.2953, 0.1377], ["Mo", 0.3055, 0.9633, 0.0667], ["Te", 0.9697, 0.6242, 0.998], ["Te", 0.9701, 0.629, 0.1357], ["Mo", 0.1366, 0.129, 0.0667], ["Te", 0.8004, 0.7933, 0.9983], ["Te", 0.8047, 0.7943, 0.1356], ["Mo", 0.305, 0.462, 0.0692], ["Te", 0.9694, 0.1296, 0.999], ["Te", 0.9714, 0.1272, 0.1371], ["Mo", 0.4707, 0.7948, 0.0692], ["Te", 0.1362, 0.4581, 0.0022], ["Te", 0.1372, 0.463, 0.1375], ["Mo", 0.4705, 0.2956, 0.0681], ["Te", 0.1367, 0.9615, 0.9975], ["Te", 0.1325, 0.9558, 0.1316], ["Mo", 0.6363, 0.6278, 0.0682], ["Te", 0.3049, 0.2964, 0.9992], ["Te", 0.3024, 0.2936, 0.1367], ["Mo", 0.804, 0.9619, 0.0681], ["Te", 0.4698, 0.6282, 0.9997], ["Te", 0.4715, 0.6286, 0.1376], ["Mo", 0.636, 0.1287, 0.0692], ["Te", 0.306, 0.7964, 0.9998], ["Te", 0.3038, 0.797, 0.1366], ["Mo", 0.8032, 0.4614, 0.0684], ["Te", 0.4727, 0.1309, 0.9991], ["Te", 0.4685, 0.1286, 0.1369], ["Mo", 0.967, 0.7909, 0.0651], ["Te", 0.6372, 0.4617, 0.9995], ["Te", 0.6366, 0.4616, 0.1374], ["Mo", 0.9689, 0.2935, 0.0696], ["Te", 0.6354, 0.9621, 0.0006], ["Te", 0.638, 0.9619, 0.1374], ["Zn", 0.257, 0.1474, 0.6922], ["O", 0.0208, 0.1895, 0.4784], ["O", 0.6461, 0.152, 0.4673], ["O", 0.0238, 0.7393, 0.6699], ["O", 0.543, 0.4742, 0.5105], ["O", 0.9541, 0.8385, 0.5909], ["O", 0.517, 0.3811, 0.826], ["O", 0.4157, 0.3174, 0.2656], ["Ti", 0.052, 0.3187, 0.3414], ["Zn", 0.7971, 0.7815, 0.3534], ["Zn", 0.4648, 0.0995, 0.7223], ["O", 0.9587, 0.3301, 0.8938], ["Zn", 0.8483, 0.079, 0.8317], ["Ti", 0.1338, 0.1094, 0.4849], ["O", 0.6115, 0.0912, 0.3607], ["O", 0.4066, 0.1176, 0.8429], ["Ti", 0.0357, 0.34, 0.4549], ["O", 0.3791, 0.6332, 0.6764], ["Zn", 0.1409, 0.6962, 0.8659], ["Zn", 0.2425, 0.2248, 0.2757], ["O", 0.133, 0.1357, 0.5644], ["Ti", 0.2637, 0.9942, 0.8117], ["O", 0.8636, 0.9881, 0.539], ["O", 0.9637, 0.2398, 0.6148], ["Zn", 0.7357, 0.5541, 0.5021], ["O", 0.428, 0.5899, 0.304], ["O", 0.9154, 0.4914, 0.824], ["O", 0.5954, 0.8205, 0.7023], ["O", 0.3581, 0.6789, 0.7793], ["O", 0.7055, 0.3163, 0.4013], ["O", 0.1665, 0.8333, 0.5633], ["O", 0.6872, 0.2902, 0.8713], ["Ti", 0.3206, 0.8302, 0.5866], ["Zn", 0.2822, 0.9982, 0.2868], ["Ti", 0.4425, 0.8175, 0.6804], ["Ti", 0.9814, 0.8589, 0.6621], ["O", 0.3521, 0.4658, 0.5786], ["O", 0.2452, 0.1847, 0.7705], ["Zn", 0.6668, 0.8463, 0.4558], ["N", 0.8732, 0.2001, 0.3156], ["Ti", 0.5055, 0.9951, 0.3087], ["Zn", 0.5665, 0.0353, 0.5205], ["Ti", 0.8756, 0.0577, 0.706], ["O", 0.5687, 0.4697, 0.6397], ["N", 0.7907, 0.9501, 0.8841], ["O", 0.7705, 0.1218, 0.692], ["Zn", 0.0974, 0.5996, 0.5001], ["Zn", 0.2898, 0.0668, 0.3954], ["Zn", 0.2756, 0.567, 0.3379], ["O", 0.528, 0.6435, 0.857], ["O", 0.552, 0.8672, 0.5002], ["O", 0.4955, 0.8795, 0.6181], ["O", 0.996, 0.9378, 0.7323], ["Zn", 0.1046, 0.6265, 0.639], ["O", 0.4429, 0.2221, 0.6856], ["O", 0.6905, 0.5478, 0.4301], ["O", 0.4665, 0.0919, 0.2654], ["O", 0.1346, 0.4532, 0.5091], ["Zn", 0.1828, 0.0046, 0.5751], ["Ti", 0.4313, 0.2947, 0.5066], ["Ti", 0.0807, 0.0719, 0.7812], ["O", 0.3402, 0.8926, 0.3248], ["Zn", 0.0634, 0.0573, 0.3602], ["Zn", 0.2077, 0.8769, 0.6872], ["O", 0.262, 0.8512, 0.8291], ["N", 0.6363, 0.4505, 0.3111], ["Ti", 0.3296, 0.5525, 0.7372], ["O", 0.5598, 0.8847, 0.2955], ["O", 0.4258, 0.2571, 0.574], ["Zn", 0.626, 0.8158, 0.8644], ["O", 0.1951, 0.15, 0.4128], ["O", 0.6775, 0.7326, 0.2991], ["N", 0.2715, 0.7809, 0.6566], ["Zn", 0.1333, 0.4323, 0.8913], ["Zn", 0.8225, 0.4398, 0.5794], ["Zn", 0.6064, 0.4065, 0.3855], ["Zn", 0.3584, 0.6015, 0.8492], ["Zn", 0.0948, 0.3131, 0.7926], ["O", 0.1283, 0.4791, 0.6376], ["Zn", 0.3865, 0.7274, 0.4875], ["O", 0.0242, 0.9558, 0.4708], ["O", 0.8835, 0.2752, 0.5063], ["O", 0.4081, 0.9787, 0.5497], ["O", 0.1652, 0.4327, 0.7395], ["O", 0.6452, 0.7373, 0.589], ["O", 0.4568, 0.4558, 0.3948], ["Ti", 0.839, 0.0986, 0.5028], ["O", 0.8874, 0.4624, 0.3403], ["Ti", 0.5531, 0.7444, 0.327], ["Zn", 0.2975, 0.9412, 0.4899], ["Zn", 0.6997, 0.8021, 0.6564], ["Zn", 0.5549, 0.2929, 0.6252], ["N", 0.0069, 0.5621, 0.5722], ["Ti", 0.7921, 0.3309, 0.4649], ["Zn", 0.8693, 0.6137, 0.8253], ["Ti", 0.8516, 0.3385, 0.8508], ["O", 0.7151, 0.0692, 0.5609], ["N", 0.1204, 0.4643, 0.3057], ["O", 0.2604, 0.3009, 0.6664], ["O", 0.4756, 0.9458, 0.7298], ["O", 0.0066, 0.7303, 0.8689], ["Zn", 0.4048, 0.8512, 0.8013], ["O", 0.3084, 0.69, 0.559], ["Zn", 0.2965, 0.5676, 0.6108], ["O", 0.7611, 0.6648, 0.8013], ["Ti", 0.2868, 0.7989, 0.393], ["Zn", 0.0464, 0.5642, 0.2968], ["Zn", 0.8313, 0.8048, 0.7583], ["Ti", 0.5584, 0.5824, 0.4394], ["Zn", 0.5825, 0.5615, 0.8097], ["Zn", 0.2887, 0.3313, 0.4099], ["O", 0.7377, 0.3943, 0.5115], ["O", 0.8482, 0.2255, 0.8014], ["N", 0.1958, 0.0625, 0.2446], ["O", 0.4609, 0.2036, 0.3555], ["O", 0.2431, 0.7456, 0.4655], ["Zn", 0.2988, 0.4659, 0.5086], ["O", 0.9601, 0.478, 0.452], ["Zn", 0.6163, 0.8762, 0.5693], ["O", 0.9178, 0.28, 0.4011], ["O", 0.906, 0.7223, 0.3814], ["O", 0.1617, 0.3853, 0.4054], ["O", 0.8883, 0.9602, 0.3608], ["Zn", 0.6271, 0.9144, 0.762], ["O", 0.1596, 0.9713, 0.3427], ["O", 0.7986, 0.596, 0.5772], ["O", 0.2657, 0.0803, 0.5053], ["Zn", 0.9484, 0.5848, 0.4001], ["Zn", 0.7784, 0.187, 0.6187], ["O", 0.1088, 0.9717, 0.8275], ["O", 0.9496, 0.6897, 0.4936], ["N", 0.3781, 0.9828, 0.4221], ["O", 0.1268, 0.2251, 0.3212], ["Zn", 0.3437, 0.3427, 0.809], ["Zn", 0.0302, 0.3993, 0.5744], ["O", 0.4341, 0.603, 0.4733], ["Ti", 0.9859, 0.7058, 0.5598], ["O", 0.4346, 0.4838, 0.7532], ["Zn", 0.535, 0.5491, 0.5775], ["Zn", 0.2797, 0.2848, 0.5936], ["Ti", 0.5354, 0.1394, 0.4165], ["O", 0.2801, 0.9938, 0.7427], ["Zn", 0.8073, 0.5521, 0.2979], ["N", 0.2292, 0.6149, 0.8869], ["O", 0.8077, 0.9631, 0.7664], ["Ti", 0.5303, 0.2723, 0.2935], ["Zn", 0.7357, 0.1987, 0.7455], ["O", 0.4896, 0.2481, 0.4527], ["O", 0.1591, 0.9956, 0.6514], ["O", 0.6056, 0.2236, 0.767], ["O", 0.3724, 0.7191, 0.3768], ["O", 0.7384, 0.7441, 0.483], ["Ti", 0.5563, 0.2563, 0.829], ["O", 0.2924, 0.3087, 0.488], ["O", 0.7739, 0.0238, 0.4428], ["Zn", 0.8082, 0.8102, 0.5496], ["Zn", 0.7385, 0.594, 0.6442], ["O", 0.8774, 0.9698, 0.65], ["Zn", 0.5123, 0.4973, 0.3006], ["O", 0.2446, 0.4078, 0.841], ["Zn", 0.4396, 0.3927, 0.6912], ["Zn", 0.1096, 0.3284, 0.6727], ["Zn", 0.0502, 0.795, 0.3325], ["O", 0.8029, 0.737, 0.6861], ["Ti", 0.7823, 0.2877, 0.3402], ["O", 0.0292, 0.1772, 0.7238], ["O", 0.6909, 0.2748, 0.2862], ["N", 0.9768, 0.6691, 0.2774], ["Zn", 0.9031, 0.7922, 0.4482], ["O", 0.7176, 0.3056, 0.6237], ["O", 0.5706, 0.9173, 0.8278], ["O", 0.6128, 0.7323, 0.3954], ["O", 0.0296, 0.1511, 0.8252], ["Zn", 0.9741, 0.0936, 0.5939], ["Zn", 0.8273, 0.0752, 0.372], ["O", 0.1243, 0.703, 0.3718], ["H", 0.9885, 0.7007, 0.2409], ["H", 0.1018, 0.0017, 0.2433], ["H", 0.8555, 0.164, 0.2796], ["H", 0.2271, 0.0778, 0.2082], ["H", 0.2642, 0.6521, 0.9218], ["H", 0.0362, 0.8176, 0.8595], ["H", 0.857, 0.9245, 0.8887], ["H", 0.7867, 0.9868, 0.9183]]}, "structure_after_r2scan": {"lattice_angstrom": [[12.271, 0.0, 0.0], [-6.135, 10.627, 0.0], [0.0, 0.0, 26.202]], "sites_fractional": [["Mo", 0.1319, 0.5976, 0.0667], ["Te", 0.7956, 0.245, 0.9961], ["Te", 0.7995, 0.2495, 0.1395], ["Mo", 0.3137, 0.9183, 0.0677], ["Te", 0.9651, 0.5791, 0.9941], ["Te", 0.9646, 0.5816, 0.1376], ["Mo", 0.1326, 0.0974, 0.0665], ["Te", 0.7975, 0.7494, 0.9945], ["Te", 0.7994, 0.7475, 0.1382], ["Mo", 0.3154, 0.418, 0.0668], ["Te", 0.9667, 0.083, 0.9959], ["Te", 0.9669, 0.0827, 0.1387], ["Mo", 0.4513, 0.7341, 0.0692], ["Te", 0.133, 0.4145, 0.0053], ["Te", 0.1324, 0.4166, 0.13], ["Mo", 0.4523, 0.2362, 0.0667], ["Te", 0.1324, 0.9159, 0.0028], ["Te", 0.1271, 0.9108, 0.1273], ["Mo", 0.6319, 0.5978, 0.0668], ["Te", 0.3003, 0.2503, 0.9951], ["Te", 0.3001, 0.2523, 0.1373], ["Mo", 0.8148, 0.9155, 0.0674], ["Te", 0.4655, 0.5853, 0.9955], ["Te", 0.4665, 0.5815, 0.1397], ["Mo", 0.6314, 0.097, 0.0687], ["Te", 0.3027, 0.7543, 0.9985], ["Te", 0.2973, 0.7501, 0.1395], ["Mo", 0.8139, 0.4144, 0.0667], ["Te", 0.467, 0.0836, 0.9959], ["Te", 0.4646, 0.0845, 0.1393], ["Mo", 0.9483, 0.7311, 0.0649], ["Te", 0.6332, 0.4169, 0.0036], ["Te", 0.6335, 0.4165, 0.1299], ["Mo", 0.9499, 0.2332, 0.0673], ["Te", 0.6308, 0.9151, 0.0068], ["Te", 0.6337, 0.9161, 0.1319], ["Zn", 0.2586, 0.1618, 0.6932], ["O", 0.0226, 0.1994, 0.4789], ["O", 0.642, 0.1644, 0.4695], ["O", 0.0286, 0.7514, 0.6745], ["O", 0.5388, 0.4832, 0.5078], ["O", 0.9621, 0.8495, 0.5931], ["O", 0.5171, 0.3862, 0.8275], ["O", 0.4045, 0.3148, 0.2682], ["Ti", 0.0537, 0.3273, 0.3406], ["Zn", 0.7975, 0.7882, 0.3557], ["Zn", 0.4639, 0.1095, 0.7236], ["O", 0.9571, 0.3364, 0.8937], ["Zn", 0.8493, 0.0929, 0.8311], ["Ti", 0.1377, 0.123, 0.4861], ["O", 0.6134, 0.0984, 0.363], ["O", 0.413, 0.1187, 0.8454], ["Ti", 0.0336, 0.3509, 0.4544], ["O", 0.3837, 0.6462, 0.6753], ["Zn", 0.1164, 0.6725, 0.8588], ["Zn", 0.23, 0.2112, 0.2741], ["O", 0.1383, 0.1486, 0.5661], ["Ti", 0.2673, 0.9929, 0.8159], ["O", 0.8704, 0.9992, 0.5412], ["O", 0.9663, 0.2521, 0.6146], ["Zn", 0.7311, 0.5703, 0.4994], ["O", 0.4352, 0.6035, 0.3007], ["O", 0.9401, 0.5207, 0.8272], ["O", 0.5972, 0.8318, 0.7029], ["O", 0.3634, 0.6849, 0.779], ["O", 0.7087, 0.3259, 0.4016], ["O", 0.1721, 0.8499, 0.562], ["O", 0.6986, 0.3091, 0.8695], ["Ti", 0.3251, 0.8434, 0.5868], ["Zn", 0.2823, 0.0004, 0.2856], ["Ti", 0.4441, 0.8292, 0.6805], ["Ti", 0.9865, 0.8693, 0.6645], ["O", 0.3543, 0.4779, 0.578], ["O", 0.2437, 0.1971, 0.7693], ["Zn", 0.6716, 0.8515, 0.4565], ["N", 0.8737, 0.2066, 0.3158], ["Ti", 0.5081, 0.008, 0.3095], ["Zn", 0.5712, 0.0415, 0.5207], ["Ti", 0.8756, 0.0728, 0.7066], ["O", 0.5737, 0.4821, 0.6387], ["N", 0.7845, 0.9639, 0.8839], ["O", 0.7708, 0.1367, 0.6914], ["Zn", 0.099, 0.6096, 0.4994], ["Zn", 0.2869, 0.071, 0.3939], ["Zn", 0.2819, 0.5808, 0.3328], ["O", 0.5258, 0.6501, 0.8563], ["O", 0.5552, 0.8727, 0.501], ["O", 0.4975, 0.8904, 0.6181], ["O", 0.9997, 0.9449, 0.7365], ["Zn", 0.1077, 0.6394, 0.6392], ["O", 0.445, 0.2319, 0.6852], ["O", 0.6825, 0.5592, 0.4271], ["O", 0.4665, 0.0989, 0.2637], ["O", 0.1339, 0.4616, 0.5093], ["Zn", 0.1812, 0.0143, 0.5764], ["Ti", 0.429, 0.3004, 0.5049], ["Ti", 0.0852, 0.0762, 0.7847], ["O", 0.342, 0.9035, 0.3254], ["Zn", 0.0604, 0.0644, 0.361], ["Zn", 0.2118, 0.8883, 0.6905], ["O", 0.2514, 0.8415, 0.8284], ["N", 0.6308, 0.4543, 0.3126], ["Ti", 0.3364, 0.5624, 0.7357], ["O", 0.5609, 0.8969, 0.2952], ["O", 0.4317, 0.2734, 0.5734], ["Zn", 0.6257, 0.822, 0.8626], ["O", 0.1933, 0.1548, 0.4134], ["O", 0.6888, 0.7552, 0.2987], ["N", 0.2737, 0.7934, 0.6571], ["Zn", 0.1362, 0.4275, 0.8969], ["Zn", 0.825, 0.4565, 0.5774], ["Zn", 0.6072, 0.4099, 0.3871], ["Zn", 0.3537, 0.6022, 0.8492], ["Zn", 0.1022, 0.3183, 0.7908], ["O", 0.1306, 0.4915, 0.6382], ["Zn", 0.388, 0.7377, 0.4875], ["O", 0.0334, 0.9657, 0.4754], ["O", 0.882, 0.2825, 0.5067], ["O", 0.4134, 0.9909, 0.5499], ["O", 0.1722, 0.4444, 0.74], ["O", 0.6494, 0.7474, 0.59], ["O", 0.4457, 0.4625, 0.3885], ["Ti", 0.8451, 0.108, 0.504], ["O", 0.8866, 0.4704, 0.3405], ["Ti", 0.5594, 0.7571, 0.325], ["Zn", 0.2993, 0.9553, 0.4913], ["Zn", 0.7036, 0.816, 0.6572], ["Zn", 0.5584, 0.3042, 0.6242], ["N", 0.011, 0.5762, 0.5724], ["Ti", 0.7899, 0.3383, 0.4656], ["Zn", 0.8719, 0.6304, 0.828], ["Ti", 0.8622, 0.3577, 0.8495], ["O", 0.718, 0.0763, 0.5619], ["N", 0.1214, 0.4736, 0.3056], ["O", 0.266, 0.3165, 0.6668], ["O", 0.4779, 0.957, 0.7308], ["O", 0.0035, 0.7365, 0.8752], ["Zn", 0.4008, 0.8518, 0.8032], ["O", 0.3102, 0.7025, 0.5592], ["Zn", 0.2982, 0.5788, 0.6105], ["O", 0.7601, 0.6732, 0.8009], ["Ti", 0.2865, 0.805, 0.3927], ["Zn", 0.0448, 0.5721, 0.2971], ["Zn", 0.8288, 0.8158, 0.7585], ["Ti", 0.5454, 0.5836, 0.4348], ["Zn", 0.5817, 0.5674, 0.8097], ["Zn", 0.2821, 0.3351, 0.4079], ["O", 0.7422, 0.4144, 0.5091], ["O", 0.8523, 0.2421, 0.8001], ["N", 0.1883, 0.0519, 0.241], ["O", 0.4573, 0.1994, 0.3542], ["O", 0.2444, 0.752, 0.4641], ["Zn", 0.2974, 0.4738, 0.5084], ["O", 0.963, 0.4835, 0.4515], ["Zn", 0.6191, 0.8845, 0.5702], ["O", 0.9146, 0.2847, 0.4011], ["O", 0.9081, 0.731, 0.3825], ["O", 0.1571, 0.3908, 0.4049], ["O", 0.8862, 0.9672, 0.3669], ["Zn", 0.6259, 0.9288, 0.7619], ["O", 0.1572, 0.9799, 0.3412], ["O", 0.8023, 0.614, 0.5746], ["O", 0.2762, 0.1016, 0.5064], ["Zn", 0.9521, 0.5934, 0.4005], ["Zn", 0.7805, 0.1995, 0.6174], ["O", 0.1194, 0.9851, 0.8328], ["O", 0.9617, 0.7002, 0.4914], ["N", 0.3769, 0.9908, 0.4233], ["O", 0.1269, 0.2308, 0.3212], ["Zn", 0.347, 0.3499, 0.8097], ["Zn", 0.0325, 0.4119, 0.575], ["O", 0.4288, 0.6098, 0.4709], ["Ti", 0.9907, 0.7181, 0.5579], ["O", 0.44, 0.4926, 0.7532], ["Zn", 0.5368, 0.5578, 0.5756], ["Zn", 0.2863, 0.2982, 0.5943], ["Ti", 0.533, 0.1455, 0.4169], ["O", 0.2816, 0.0035, 0.747], ["Zn", 0.8023, 0.5569, 0.2991], ["N", 0.2185, 0.6079, 0.8846], ["O", 0.8068, 0.9752, 0.7661], ["Ti", 0.5264, 0.2771, 0.2938], ["Zn", 0.7372, 0.2145, 0.7447], ["O", 0.492, 0.2649, 0.4485], ["O", 0.1621, 0.0074, 0.6542], ["O", 0.6054, 0.2351, 0.768], ["O", 0.3732, 0.7285, 0.3749], ["O", 0.7512, 0.7565, 0.4847], ["Ti", 0.5585, 0.2636, 0.8308], ["O", 0.2923, 0.319, 0.4864], ["O", 0.7722, 0.0319, 0.4453], ["Zn", 0.8155, 0.8224, 0.5516], ["Zn", 0.7418, 0.6112, 0.6419], ["O", 0.8821, 0.9829, 0.6523], ["Zn", 0.4963, 0.4896, 0.3044], ["O", 0.2439, 0.4071, 0.8428], ["Zn", 0.4465, 0.4045, 0.6907], ["Zn", 0.1122, 0.3407, 0.6728], ["Zn", 0.0491, 0.8027, 0.3317], ["O", 0.8069, 0.75, 0.6867], ["Ti", 0.7833, 0.2955, 0.3405], ["O", 0.0296, 0.1911, 0.7237], ["O", 0.6881, 0.279, 0.2875], ["N", 0.9721, 0.6751, 0.2773], ["Zn", 0.9139, 0.807, 0.4485], ["O", 0.7221, 0.3204, 0.6218], ["O", 0.5674, 0.9237, 0.8283], ["O", 0.6109, 0.7397, 0.3951], ["O", 0.0288, 0.1566, 0.8256], ["Zn", 0.9786, 0.106, 0.5957], ["Zn", 0.827, 0.0855, 0.3741], ["O", 0.1246, 0.7104, 0.3701], ["H", 0.9828, 0.7076, 0.241], ["H", 0.0954, 0.9861, 0.2397], ["H", 0.8586, 0.1725, 0.2795], ["H", 0.2197, 0.066, 0.2045], ["H", 0.2552, 0.6585, 0.917], ["H", 0.0389, 0.8259, 0.8687], ["H", 0.8542, 0.9461, 0.8942], ["H", 0.7648, 0.9975, 0.916]]}, "definitions": "The barrier for holes is the channel's valence edge less the insulator's, and that for electrons is the insulator's conduction edge less the channel's. By our own rule, the glass's valence edge passes over one filled level for every 20 anions, which in oxides usually puts it 0.2 to 0.7 eV under the highest, and with nitrogen can put it further. Its conduction edge passes over up to as many empty levels that are spread over fewer than ten atoms.", "run_times": ["r²SCAN and HSE06 on the channel in our DFT code, 2 runs (3 to 12 atoms): 17 to 235 s each on 16 vCPUs (AMD EPYC, Intel Xeon).", "melt, quench and vibrations of the glass with PET-MAD, 6 runs (127 atoms): 1,674 to 3,552 s each on 4 vCPUs (AMD EPYC, Intel Xeon).", "r²SCAN relaxation of the glass in our DFT code, 6 runs (127 atoms): 300 to 844 s each on 16 vCPUs (AMD EPYC, Intel Xeon).", "levels of the glass in our DFT code, once with HSE06 and twice with dielectric-dependent PBE0, 6 runs (127 atoms): 489 to 1,199 s each on 16 vCPUs (AMD EPYC, Intel Xeon).", "melt and quench of the film with PET-MAD, 16 runs (184 atoms): 2,825 to 3,711 s each on 4 vCPUs (AMD EPYC).", "relaxation of the sheet on the film with PET-MAD and D3, 16 runs (220 atoms): 609 to 1,200 s each on 4 vCPUs (AMD EPYC).", "r²SCAN+rVV10 relaxation of the stack in our DFT code, 16 runs (220 atoms): 137 to 630 s each on 16 vCPUs (AMD EPYC, Intel Xeon)."]}